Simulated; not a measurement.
{"formula": "EuNpO4", "space_group": "C2/c", "property": "Mössbauer parameters", "of": {"nucleus": "151Eu"}, "method": {"name": "r²SCAN", "program": "dft", "known_error": "In our tests its isomer shifts missed 26 measured ones by 1.3 mm/s on average, of a range of 14."}, "notes": ["The parameters are for atoms at rest. Velocities are for the γ ray of 21.54 keV. They are calculated without the U, on the structure and in the magnetic order that r²SCAN+U gave. The coupling is eQVzz, for the ground level's tabulated quadrupole moment Q of +903 mb (Stone, IAEA, INDC(NDS)-0833, 2021).", "The isomer shift is against EuF₃, from the density at the nucleus by a straight line that is fitted to the measured shifts of 26 sites. It spreads the shifts of Eu(II) about half as widely again as they are measured. For Eu(III) it has held only in oxides and a fluoride. Beside Cl and Br, r²SCAN left that ion partly divalent, and its shift 4 mm/s too low. We haven't compared this nucleus's calculated couplings with measured ones.", "Spin–orbit coupling is left out, which can move the gradients at and beside Eu and Np. In our tests it moved some heavy elements' by next to nothing, and Bi's in Bi₂Se₃ by over half.", "The gradients are those of the magnetic state, whose order, uneven filling of the orbitals or slight distortion can give a site a gradient or an asymmetry that the structure's symmetry forbids.", "The remaining notes are on the crystal's structure and ground state.", "r²SCAN puts Eu's filled 4f levels too high, which narrows the gap of a compound of divalent Eu or closes it, and its volume can be 5% too small. It also binds trivalent Eu too weakly, by about 0.6 eV for each Eu atom beyond its usual error, in our test against measurement.", "The ground state's moments on neptunium are the spins alone, without the orbital moments that spin–orbit coupling brings. The real moments on neptunium, and their order, may be quite different, or they may vanish.", "Beside the open 4f shell of trivalent Ce, Eu or Yb, the gap in r²SCAN+U usually opens at the 4f levels, and was 4 to 8 times too narrow in our tests on five oxides.", "With spin–orbit coupling a gap in r²SCAN+U is usually too narrow, so it needn't be nearer the real one than the gap without.", "r²SCAN+U can choose the wrong magnetic order, or give one to a crystal that really has none."], "caution": "The crystal's structure or ground state is in some doubt; see the notes after the results.", "values": {"sites": {"Eu": {"isomer_shift_mm_per_s": 0.3, "quadrupole_coupling_mm_per_s": null}}}, "structure": {"cell": {"a": 11.778, "b": 5.428, "c": 5.466, "beta": 112.93}, "sites": [["Eu", "4e", 0, 0.234, 0.25], ["Np", "4c", 0.25, 0.25, 0], ["O", "8f", 0.1262, 0.4644, 0.0633], ["O", "8f", 0.1332, 0.0285, 0.6367]], "relaxed_in": "r²SCAN+U (U = 1 eV on Np)", "starting_structure": "a guess, made by putting other elements into another crystal's structure, and relaxing or resizing it with learned potentials"}, "ground_state": {"method": "r²SCAN+U", "program": "dft", "energy_above_hull_meV_per_atom": 0, "magnetic_order": "ferromagnetic"}, "notes_on_the_results": {"notes": ["At Eu the calculation gives a quadrupole coupling eQVzz of −4.34 mm/s, from Vzz = −3.46 at 31° to its shortest bond (to O) and η = 0.22, with Vzz in 10²¹ V/m².", "No quadrupole coupling is given as a value, since the f shell isn't half full, and this calculation can't be relied on for which of its orbitals are filled.", "No hyperfine field is given, since in our tests at Eu and Gd its contact part was 3 to 8 times the whole measured field.", "The remaining notes are on the crystal's structure and ground state.", "Its Eu has a moment of about 6 μB, which marks it as trivalent, or nearly so. The real trivalent ion has no moment in its ground state, since its orbital moment, which is left out here, cancels its spin. r²SCAN+U also puts its one empty majority-spin 4f level at or just above the Fermi level, which closes any real gap or makes it far too narrow.", "The electrons with a U may settle in several states, and this is the lowest that a search found in this cell."]}, "run_times": {"this_property": ["r²SCAN single point (12 atoms, 72 k-points, spin-polarised): 8.6 min on 4 vCPUs (Intel Xeon).", "r²SCAN single point (12 atoms, 294 k-points, spin-polarised): 6.8 min on 16 vCPUs (Intel Xeon).", "r²SCAN single point with electric field gradients (12 atoms, 294 k-points, spin-polarised): 7.4 min on 16 vCPUs (Intel Xeon).", "Together these used 4.4 vCPU-hours."]}}